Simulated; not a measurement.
{"material": "amorphous SiO₂/largely crystalline HfO₂ with an oxide layer of 75% Nb and 25% Ca", "family": "dipole layers between amorphous silica and largely crystalline hafnia", "design": {"dopant": "Ca", "codopant": "Nb", "share": 75}, "added_cations_1e14_per_cm2": {"Ca": 1.81, "Nb": 5.44}, "method": "Learned potentials made this structure. NEP89 quenched the two films, and PET-MAD relaxed them, and then, with every mass set to 25 u, melted the middle of the stack at 5000 K, held it at 3200 K for 4.5 ps, cooled it to 1400 K in 9 ps and then to 100 K, and relaxed it. r²SCAN at 500 eV (PAW, Γ point, dipole correction) then relaxed it for up to 12 steps, towards 0.12 eV/Å. Atoms tagged 0 stayed where the potentials put them, and those tagged 2 moved as one body. The undoped stacks' and crystalline oxides' values were calculated beforehand in the DFT code, with the same PAW files. A threshold shift is the vacuum step of a blank, which is the same stack with a layer of HfO₂, less this stack's.", "check_against_measurements": "This method missed its check: for six elements, differences between mean shifts were 0.32 V off, where 0.25 was allowed and predicting no change gives 0.44. That supports a large change's direction, and not its size. The other quantities are unchecked. No measured shift was compared for Ca. No measured shift was compared for Nb.", "limits": "There is no silicon channel, gate metal or fixed charge, and the layer was put at the interface by hand. The potentials have no explicit long-range electrostatics. PET-MAD's energies favour large dipoles more than r²SCAN's do, so it probably exaggerates differences between layers. The slab's free faces can set its gap. The melt's height is fixed by an assumed volume for each oxide, which the added thickness mostly repeats.", "note": "This is one small glass. Its step scatters from glass to glass by 0.6 to 1.2 V, depending on the layer, so only the mean of many is a prediction. A state's shares are as the DFT code divides it among the atoms, and another division would give other shares.", "zero_of_the_shifts": "The blank only adds HfO₂ to HfO₂, which should shift nothing, yet its vacuum step lies 0.26 ± 0.05 V from that of the stack with no layer, for an unknown cause. So the zero of these shifts is unsure by about that much, and those from the blank were mostly more negative than the measured ones.", "threshold_shift_of_all_cells_V": {"mean": -0.289, "standard_error": 0.073, "cells": 126, "mean_from_the_stack_with_no_layer": -0.029}, "r2SCAN": {"vacuum_step_hafnia_less_silica_eV": -0.766, "slab_gap_eV": 3.165, "highest_filled_state_shares": {"Si": 0.0, "O": 0.96, "Hf": 0.04, "Nb": 0.0, "Ca": 0.0}, "lowest_empty_state_shares": {"Si": 0.01, "O": 0.35, "Hf": 0.03, "Nb": 0.6, "Ca": 0.0}, "threshold_shift_V": -1.316, "largest_force_left_eV_per_angstrom": 0.092, "dopants": {"Ca": {"effective_coordination_number": 5.89, "oxygen_bond_angstrom": 2.379, "share_of_its_oxygens_on_Si": 0.08, "share_of_its_oxygens_on_Hf": 0.69}, "Nb": {"effective_coordination_number": 4.64, "oxygen_bond_angstrom": 1.927, "share_of_its_oxygens_on_Si": 0.21, "share_of_its_oxygens_on_Hf": 0.61}}, "Si_O_Si_bridges": 45, "oxygens_on_one_Si": 6, "O_O_bonds": 0}, "structure_from_the_learned_potentials": {"cell_angstrom": [10.5, 10.5, 30.0], "elements": "Si Si Si O O Si O Si O O O O O Si O Si O Si O O O Si O O Si O O O O O Si Si Si O Si Si O Si O O O O Si O Si O O O O O Si Si O O O Si Si O O O Si O O Si O O O O O O O O Hf O O O Hf O O O O O O O O O O O Hf Hf O O O O Hf O Hf Hf Hf Hf Hf O O O O Hf O Hf O Hf Hf O O O O Hf O O Hf O Hf Hf Hf O O Hf Hf O Hf Hf O O O O Hf O O O O O O O O O Nb Nb O O O O Nb O O O O Nb Ca O O O O Nb Nb Ca O O O O O", "tags": "1000001001111010101000100000111111001100000110100011111111101111011010001222122122122221111112211121212112121222112111222112211122122121112212211111111111111111111111111", "positions_angstrom": [[3.514, 6.689, 12.038], [4.351, 6.326, 9.08], [2.448, 8.462, 8.231], [2.838, 4.144, 6.391], [7.627, 9.33, 5.534], [5.653, 1.527, 7.981], [5.012, 0.892, 9.336], [7.677, 0.293, 6.228], [6.146, 0.677, 6.661], [7.447, 9.757, 15.151], [6.745, 9.094, 12.603], [4.044, 6.204, 10.63], [2.385, 7.784, 11.879], [7.079, 5.138, 6.334], [9.221, 3.01, 12.133], [1.261, 4.443, 6.641], [9.717, 4.849, 9.828], [0.442, 7.311, 6.582], [4.651, 9.36, 10.97], [1.574, 8.473, 6.848], [0.241, 3.421, 5.84], [9.214, 2.897, 6.156], [7.62, 8.168, 17.266], [8.537, 1.519, 5.497], [8.112, 7.9, 6.164], [5.745, 7.101, 8.922], [7.882, 7.853, 7.785], [10.353, 6.924, 8.033], [0.32, 2.412, 10.164], [4.516, 9.674, 13.771], [9.804, 6.441, 9.558], [9.674, 1.675, 11.243], [5.168, 9.023, 12.45], [0.519, 9.394, 11.984], [7.291, 6.694, 8.774], [4.309, 4.074, 7.07], [3.072, 5.428, 12.909], [7.479, 8.596, 14.002], [3.362, 9.729, 8.579], [4.557, 2.524, 7.382], [8.149, 4.062, 5.772], [8.451, 0.153, 7.646], [8.473, 1.536, 8.514], [0.104, 7.014, 10.832], [3.911, 10.421, 9.96], [7.405, 5.312, 7.925], [1.47, 8.624, 9.533], [3.285, 7.091, 8.146], [7.002, 2.208, 8.584], [9.685, 7.836, 5.729], [2.378, 1.438, 12.326], [10.336, 2.942, 13.302], [8.268, 6.822, 10.007], [7.275, 3.707, 15.882], [9.762, 2.668, 14.75], [9.895, 9.784, 13.091], [2.151, 4.261, 12.29], [8.78, 1.122, 10.021], [2.676, 0.853, 13.784], [4.376, 4.826, 8.504], [1.097, 8.238, 11.044], [4.713, 7.436, 12.849], [0.736, 1.71, 12.494], [0.55, 3.948, 9.742], [0.984, 4.418, 8.261], [1.655, 4.578, 10.787], [2.814, 0.623, 10.98], [9.368, 2.627, 7.754], [3.032, 2.911, 12.241], [7.318, 6.586, 5.599], [1.026, 5.926, 6.003], [5.529, 4.662, 6.144], [1.431, 9.93, 20.384], [3.899, 6.399, 22.68], [6.386, 1.152, 24.439], [3.899, 9.898, 22.682], [6.686, 2.903, 20.371], [6.428, 6.399, 22.483], [1.181, 6.395, 22.504], [5.811, 2.145, 18.737], [6.385, 4.65, 24.437], [3.586, 1.145, 24.5], [5.272, 1.033, 20.859], [8.826, 8.146, 24.503], [1.14, 4.645, 24.46], [6.386, 8.155, 24.433], [9.155, 2.892, 22.688], [2.129, 10.397, 16.231], [6.788, 9.932, 20.395], [4.053, 8.222, 19.323], [5.334, 8.234, 20.881], [9.875, 1.222, 17.005], [6.673, 7.353, 14.637], [6.428, 9.906, 22.478], [2.438, 6.396, 24.083], [2.517, 1.203, 20.59], [1.391, 6.57, 20.362], [9.463, 4.626, 19.147], [10.273, 1.144, 22.983], [9.46, 1.197, 19.189], [7.679, 9.897, 24.067], [5.236, 6.528, 18.928], [1.182, 9.897, 22.502], [4.104, 1.261, 17.052], [0.287, 2.896, 19.099], [2.437, 2.894, 24.083], [7.799, 8.129, 20.336], [10.27, 4.643, 22.985], [8.145, 10.082, 18.654], [7.678, 6.396, 24.07], [2.437, 9.896, 24.084], [9.155, 9.894, 22.686], [10.492, 8.208, 20.694], [10.498, 0.963, 20.887], [6.43, 2.895, 22.48], [1.721, 3.094, 20.438], [2.715, 6.849, 18.59], [7.88, 1.212, 20.567], [7.678, 2.893, 24.069], [3.586, 8.146, 24.499], [5.017, 4.648, 22.964], [5.691, 2.57, 16.731], [6.667, 6.264, 20.333], [1.183, 2.89, 22.501], [3.901, 2.897, 22.684], [9.181, 8.058, 18.807], [4.048, 1.117, 19.168], [0.144, 4.765, 20.849], [5.016, 8.15, 22.961], [5.018, 1.148, 22.963], [2.601, 8.188, 20.771], [1.142, 8.147, 24.46], [8.824, 4.643, 24.501], [2.642, 4.955, 20.293], [10.271, 8.146, 22.985], [4.98, 1.83, 14.874], [5.413, 4.573, 20.783], [8.091, 6.187, 18.724], [1.142, 1.148, 24.46], [8.828, 1.142, 24.502], [10.35, 8.368, 16.817], [9.156, 6.396, 22.691], [3.585, 4.648, 24.498], [5.562, 9.773, 18.722], [8.87, 2.928, 16.453], [4.49, 7.734, 15.086], [2.958, 9.883, 18.915], [0.214, 10.025, 18.715], [10.489, 10.226, 14.551], [2.582, 4.726, 17.149], [3.858, 0.446, 15.238], [2.702, 7.695, 15.103], [4.74, 6.457, 16.266], [4.953, 9.352, 16.195], [9.706, 4.481, 16.954], [0.347, 10.123, 16.421], [6.89, 5.986, 16.683], [0.896, 4.16, 13.331], [7.221, 1.215, 16.724], [5.311, 4.333, 17.585], [9.009, 8.466, 13.466], [3.727, 4.946, 18.483], [6.845, 9.822, 17.002], [1.334, 6.518, 16.698], [3.319, 3.024, 19.071], [7.932, 4.521, 20.526], [8.339, 2.918, 18.5], [0.086, 6.422, 18.77], [9.141, 0.486, 12.328]]}, "structure_after_r2SCAN": {"cell_angstrom": [10.5, 10.5, 30.0], "elements": "Si Si Si O O Si O Si O O O O O Si O Si O Si O O O Si O O Si O O O O O Si Si Si O Si Si O Si O O O O Si O Si O O O O O Si Si O O O Si Si O O O Si O O Si O O O O O O O O Hf O O O Hf O O O O O O O O O O O Hf Hf O O O O Hf O Hf Hf Hf Hf Hf O O O O Hf O Hf O Hf Hf O O O O Hf O O Hf O Hf Hf Hf O O Hf Hf O Hf Hf O O O O Hf O O O O O O O O O Nb Nb O O O O Nb O O O O Nb Ca O O O O Nb Nb Ca O O O O O", "tags": "1000001001111010101000100000111111001100000110100011111111101111011010001222122122122221111112211121212112121222112111222112211122122121112212211111111111111111111111111", "positions_angstrom": [[3.671, 6.693, 12.064], [4.351, 6.326, 9.08], [2.448, 8.462, 8.231], [2.838, 4.144, 6.391], [7.627, 9.33, 5.534], [5.653, 1.527, 7.981], [5.077, 0.849, 9.318], [7.677, 0.293, 6.228], [6.146, 0.677, 6.661], [7.728, 9.813, 14.932], [7.034, 8.977, 12.395], [4.101, 6.192, 10.628], [2.46, 7.691, 11.913], [7.079, 5.138, 6.334], [9.446, 3.019, 12.138], [1.261, 4.443, 6.641], [9.801, 4.851, 9.896], [0.442, 7.311, 6.582], [4.799, 9.295, 10.894], [1.574, 8.473, 6.848], [0.241, 3.421, 5.84], [9.214, 2.897, 6.156], [8.176, 8.232, 17.067], [8.537, 1.519, 5.497], [8.112, 7.9, 6.164], [5.745, 7.101, 8.922], [7.882, 7.853, 7.785], [10.353, 6.924, 8.033], [0.412, 2.388, 10.144], [4.94, 9.689, 13.673], [9.835, 6.442, 9.583], [9.75, 1.698, 11.201], [5.444, 8.97, 12.329], [0.769, 9.452, 11.953], [7.291, 6.694, 8.774], [4.309, 4.074, 7.07], [3.308, 5.394, 12.902], [7.761, 8.602, 13.84], [3.362, 9.729, 8.579], [4.557, 2.524, 7.382], [8.149, 4.062, 5.772], [8.451, 0.153, 7.646], [8.473, 1.536, 8.514], [0.109, 7.051, 10.864], [3.999, 10.365, 9.942], [7.405, 5.312, 7.925], [1.522, 8.574, 9.55], [3.285, 7.091, 8.146], [7.002, 2.208, 8.584], [9.685, 7.836, 5.729], [2.66, 1.462, 12.308], [10.635, 2.924, 13.234], [8.285, 6.792, 9.996], [7.853, 3.816, 15.838], [10.125, 2.606, 14.684], [10.19, 9.837, 13.096], [2.383, 4.262, 12.218], [8.785, 1.172, 10.034], [3.134, 0.926, 13.729], [4.376, 4.826, 8.504], [1.194, 8.199, 11.071], [4.93, 7.429, 12.772], [1.049, 1.715, 12.526], [0.629, 3.948, 9.762], [0.984, 4.418, 8.261], [1.794, 4.567, 10.74], [2.969, 0.584, 10.975], [9.368, 2.627, 7.754], [3.29, 2.936, 12.101], [7.318, 6.586, 5.599], [1.026, 5.926, 6.003], [5.529, 4.662, 6.144], [2.155, 10.004, 20.234], [4.658, 6.465, 22.528], [7.145, 1.219, 24.287], [4.658, 9.965, 22.53], [7.397, 2.969, 20.208], [7.187, 6.466, 22.33], [1.94, 6.461, 22.352], [6.437, 2.334, 18.563], [7.144, 4.717, 24.285], [4.346, 1.211, 24.348], [6.004, 1.101, 20.686], [9.585, 8.213, 24.351], [1.9, 4.712, 24.308], [7.145, 8.222, 24.28], [9.914, 2.958, 22.536], [2.675, 10.47, 16.11], [7.491, 9.989, 20.238], [4.724, 8.264, 19.154], [6.035, 8.291, 20.702], [10.488, 1.33, 16.912], [6.964, 7.369, 14.519], [7.187, 9.972, 22.326], [3.197, 6.462, 23.931], [3.237, 1.294, 20.462], [2.072, 6.646, 20.206], [10.138, 4.691, 19.032], [11.032, 1.21, 22.831], [10.149, 1.255, 19.073], [8.438, 9.963, 23.915], [5.897, 6.544, 18.766], [1.942, 9.963, 22.35], [4.73, 1.285, 16.924], [0.931, 2.971, 18.963], [3.196, 2.961, 23.931], [8.484, 8.175, 20.2], [11.029, 4.71, 22.833], [8.846, 10.106, 18.483], [8.438, 6.463, 23.918], [3.196, 9.962, 23.932], [9.914, 9.961, 22.534], [11.215, 8.304, 20.511], [11.231, 1.04, 20.74], [7.189, 2.961, 22.328], [2.401, 3.167, 20.269], [3.311, 6.941, 18.422], [8.578, 1.25, 20.424], [8.437, 2.96, 23.917], [4.345, 8.212, 24.347], [5.776, 4.715, 22.812], [6.27, 2.619, 16.519], [7.323, 6.316, 20.191], [1.942, 2.957, 22.349], [4.66, 2.964, 22.532], [9.778, 8.054, 18.636], [4.725, 1.226, 19.034], [0.862, 4.834, 20.701], [5.775, 8.216, 22.809], [5.777, 1.215, 22.811], [3.32, 8.235, 20.621], [1.901, 8.214, 24.308], [9.584, 4.71, 24.349], [3.332, 5.032, 20.089], [11.03, 8.213, 22.833], [5.516, 1.888, 14.695], [6.134, 4.619, 20.65], [8.702, 6.236, 18.54], [1.901, 1.214, 24.308], [9.587, 1.209, 24.35], [10.898, 8.441, 16.764], [9.915, 6.462, 22.539], [4.344, 4.714, 24.346], [6.242, 9.848, 18.556], [9.435, 3.013, 16.414], [4.885, 7.795, 15.043], [3.673, 9.957, 18.8], [0.972, 10.193, 18.539], [10.845, 10.239, 14.531], [2.986, 4.777, 16.984], [4.392, 0.513, 15.128], [3.099, 7.736, 14.949], [5.073, 6.61, 16.338], [5.399, 9.403, 16.103], [10.352, 4.541, 16.838], [0.908, 10.207, 16.377], [7.289, 6.062, 16.619], [1.142, 4.18, 13.267], [7.83, 1.261, 16.602], [5.72, 4.38, 17.19], [9.314, 8.489, 13.395], [4.234, 5.046, 18.199], [7.402, 9.886, 16.851], [1.775, 6.559, 16.506], [3.907, 3.09, 18.839], [8.635, 4.616, 20.406], [8.969, 2.981, 18.439], [0.708, 6.473, 18.644], [9.392, 0.508, 12.315]]}, "run_times": ["melt and quench of 2 cells with the learned potential PET-MAD, 64 runs (169 atoms): 3,051 to 6,367 s each on 4 vCPUs (AMD EPYC).", "r²SCAN relaxation, 128 runs (169 atoms): 98 to 828 s each on 16 vCPUs (AMD EPYC, Intel Xeon).", "HSE06 single point, 3 runs (169 atoms): 492 to 898 s each on 16 vCPUs (AMD EPYC, Intel Xeon)."]}